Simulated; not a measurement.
{"formula": "TiNi2Pd6", "space_group": "C2/m", "property": "plasma frequency and Fermi velocity", "method": {"name": "r²SCAN", "program": "The DFT code and BoltzTraP2 26.3.1", "known_error": "In our tests on 28 metals, its plasma frequencies missed the measured ones by 13% in the median and were mostly too high, most of all in the magnets Fe and FeSn, at 1.7 and 2.6 times the measured."}, "notes": ["BoltzTraP2 interpolated the bands from 3588 irreducible k-points. The sums over the Fermi surface are at 300 K, without spin–orbit coupling. The plasma frequency is Drude's, unscreened. All electrons are taken to have one mean free path λ, which isn't calculated. Correlations that make electrons heavier are left out.", "These are the figures of the magnetic order that is given, and can change much with that order.", "The remaining notes are on the crystal's structure and ground state.", "r²SCAN can give a metal moments that are too large, or that the real one lacks, and can choose the wrong order."], "caution": "The crystal's structure or ground state is in some doubt; see the notes after the results.", "values": {"plasma_frequency_eV": 3.44, "rms_fermi_velocity_1e5_m_per_s": 2.77, "resistivity_times_mean_free_path_1e-16_ohm_m2": 14.1, "lowest_plasma_frequency_eV": 3.12, "highest_plasma_frequency_eV": 3.84, "resistivity_times_mean_free_path_along_best_axis_1e-16_ohm_m2": 12.3, "resistivity_times_mean_free_path_along_worst_axis_1e-16_ohm_m2": 15.5, "spin_polarisation_of_current_percent": 23}, "structure": {"cell": {"a": 8.444, "b": 3.888, "c": 8.016, "beta": 106.43}, "sites": [["Ti", "2a", 0, 0, 0], ["Ni", "4i", 0.332, 0, 0.774], ["Pd", "4i", 0.0024, 0, 0.3199], ["Pd", "4i", 0.3335, 0, 0.4443], ["Pd", "4i", 0.3349, 0, 0.1057]], "relaxed_in": "r²SCAN", "starting_structure": "a calculated one from the Alexandria database"}, "ground_state": {"method": "r²SCAN", "program": "dft", "energy_above_hull_meV_per_atom": 83, "magnetic_order": "ferromagnetic", "kind_of_order_is_decided_in_this_method": false}, "notes_on_the_results": {"notes": ["The plasma frequency is 3.84 eV at 19° from c, 3.31 at 19° from the normal to the bc plane and 3.12 along b, with a root mean square of 3.44.", "The resistivity times λ is 12.3 × 10⁻¹⁶ Ω m² at 11° from c, 14.9 along b and 15.5 at 11° from the normal to the bc plane, with a harmonic mean of 14.1.", "The mean plasma frequency is 2.69 eV for the majority spin and 2.13 eV for the minority spin, which add in squares. In these sums the two spins have 0.16 and 0.66 states per eV and atom, with root-mean-square velocities of 4.95 and 1.92 × 10⁵ m/s. With one relaxation time, the current's spin polarisation is 23%, in favour of the majority spin.", "The remaining notes are on the crystal's structure and ground state.", "The magnetic order is undecided, since the lowest states are too close to rank with confidence."]}, "run_times": {"this_property": ["r²SCAN single point with band energies, 17 runs (9 atoms, 784 k-points, spin-polarised): from 31 s (bands at 164 k-points) to 87 s (bands at 448 k-points) on 16 vCPUs, summing to 15 min.", "BoltzTraP2, band interpolation and Boltzmann transport, 3 runs (9 atoms, 14 bands): from 11 s (164 irreducible k-points) to 18 s (1,214 irreducible k-points) on 4 vCPUs (AMD EPYC), summing to 41 s.", "BoltzTraP2, band interpolation and Boltzmann transport (9 atoms, 14 bands, 3,588 irreducible k-points): 46 s on 32 vCPUs (AMD EPYC).", "Together these used 4.5 vCPU-hours."]}}